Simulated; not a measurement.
{"formula": "La3PdGa10", "space_group": "Pmmm", "property": "orbital make-up of the electronic states", "method": {"name": "r²SCAN, with Löwdin's projections of the states", "program": "our DFT code", "known_error": "In our tests on 61 crystals, our DFT code and VASP agreed within 0.05 eV on a centre and 1 point on a share nine times in ten, but another choice of orbitals often changes a share by 10 to 60% of itself, and typically moves a centre by 0.1 eV, or by 0.3 for an early metal's d and 0.7 for a metal's p."}, "notes": ["Our DFT code projects the states on free atoms' orbitals, made orthogonal by Löwdin's method, and our own script averages over energy, so counts and shares are approximate.", "A shell's centre is the mean energy of the middle 80% of its filled states, over all its element's atoms, and its marks are the means around their 10% and 90% points. Its count includes its share of the bonds, so a formally empty shell has one too.", "Energies are from the Fermi level, and states are counted down to −12 eV, or −17 for La 5d, Ga 4s and Ga 4p. A shell may have gaps between its marks, so its centre is a mean and needn't be a level. Weight in a distant band can pull a mark far out, and the centre too.", "Densities of states are of both spins, and are converged to about 5%, except beside narrow peaks and in dips. Those at the Fermi level are averaged over about 0.1 eV, so beside a steep edge they take in its tail.", "The rest of the states lies in shells that aren't named, such as most elements' outer s, or in no orbital, as between the atoms. Most metals' empty p shells aren't projected on, so their neighbours' counts and shares take in part of that weight.", "The d shell of La is wide enough to take in part of the neighbours' states, so its weight in the filled states and at the Fermi level can be too high.", "The f shell of La is empty in the free atom, so its count is mixed in from other states, and its weight in the filled states and at the Fermi level depends much on the projection."], "values": {"filled_shells": {"La 5d": {"electrons_per_atom": 2.1, "centre_eV": -2.19, "lower_mark_eV": -7.1, "upper_mark_eV": -0.4}, "La 4f": {"electrons_per_atom": 0.1, "centre_eV": -1.57, "lower_mark_eV": -4.9, "upper_mark_eV": -0.2}, "Pd 4d": {"electrons_per_atom": 9.2, "centre_eV": -4.09, "lower_mark_eV": -5.7, "upper_mark_eV": -2.5}, "Ga 4s": {"electrons_per_atom": 1.0, "centre_eV": -6.82, "lower_mark_eV": -9.4, "upper_mark_eV": -3.0}, "Ga 4p": {"electrons_per_atom": 2.1, "centre_eV": -3.05, "lower_mark_eV": -7.7, "upper_mark_eV": -0.7}}, "states_at_the_fermi_level_per_eV_per_atom": 0.32, "mean_states_per_eV_per_atom_in_ranges_from_the_fermi_level": {"−1.5 to 0 eV": 0.49, "−0.3 to 0 eV": 0.28, "0 to 0.3 eV": 0.31, "0 to 1.5 eV": 0.37}, "shares_at_the_fermi_level_percent": {"Ga 4p": 43, "La 5d": 37, "Ga 4s": 9, "La 4f": 6, "Pd 4d": 3, "the rest": 3}, "states_at_the_fermi_level_per_eV_per_atom_of_its_element": {"La 5d": 0.55, "La 4f": 0.082, "Pd 4d": 0.12, "Ga 4s": 0.041, "Ga 4p": 0.19}}, "structure": {"cell": {"a": 4.34, "b": 4.416, "c": 15.322}, "sites": [["La", "1a", 0, 0, 0], ["La", "2s", 0.5, 0, 0.252], ["Pd", "1d", 0.5, 0, 0.5], ["Ga", "2q", 0, 0, 0.4118], ["Ga", "2r", 0, 0.5, 0.1575], ["Ga", "2r", 0, 0.5, 0.3168], ["Ga", "2t", 0.5, 0.5, 0.0808], ["Ga", "2t", 0.5, 0.5, 0.4125]], "relaxed_in": "r²SCAN", "starting_structure": "a calculated one, made by putting other elements into a structure from the Materials Project or the Crystallography Open Database and relaxing it with the learned potential PET-OMat"}, "ground_state": {"method": "r²SCAN", "program": "our DFT code", "energy_above_hull_meV_per_atom": 0, "magnetic_order": "none"}, "notes_on_the_results": {"notes": ["Within 1.5 eV of the Fermi level the density of states, per eV and atom and averaged over about 0.1 eV, is highest (0.71) at the upper end of that range. Within 1.5 eV of the Fermi level it is lowest (0.27) at +0.30 eV."]}, "run_times": {"this_property": ["Our DFT code, r²SCAN single point with density of states (14 atoms, 192 k-points, 1,125-point k-mesh for the density of states): 47 s on 16 vCPUs (AMD EPYC)."]}}